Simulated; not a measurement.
{"material": "amorphous Si₄₈Al₃₃B₁₉ oxide", "family": "silicate glasses and oxynitrides", "design": {"base": "Si", "second": "B", "second_percent": 19, "third": "Al", "third_percent": 33, "fourth": null, "fourth_percent": 0, "nitrogen": 0}, "nominal_atomic_percent": {"Al": 12.04, "B": 6.93, "O": 63.5, "Si": 17.52}, "method": "The learned potential PET-MAD-S 1.6 cooled 6 melts of about 100 atoms (starting temperature 4100 to 4400 K) at 110 to 120 K/ps, with its pressure corrected to DFT's, to 45% of their starting temperature, and then to 300 K in a few ps. r²SCAN+rVV10 then relaxed each glass's atoms and volume at 0 K. Springs kept the hot anions from pairing. So fast a quench leaves more disorder than a real glass has, and the composition may really crystallise or unmix. VASP then calculated the cells in r²SCAN+rVV10 at one k-point, without spin. A cell counts as relaxed if no force is over 0.15 eV/Å. A learned potential proposes how the ions follow a strain or a field, and directions in which it slides are pinned. That can leave one cell's modulus a fifth too high. The moduli are Voigt's averages, an upper bound. Neighbours are counted within 1.32 times the cation's usual distance to its three nearest anions, and their means are over the cations. The mean bond length averages each kind of bond's median. The formation energy is from the elements' crystals and molecules, whose runs had their own cutoff and k-meshes, with no correction. The electrons' responses are plain r²SCAN's. The spectrum is of independent electrons on a finer mesh, with the empty bands raised by HSE06's shift. Tauc's line is fitted where α is 30,000 to 200,000 per cm, and no gap is given where it ends well below the cells' lowest transitions. The index is at 633 nm, from ε∞ in a finite field, with that spectrum's dispersion.", "check_against_measurements": {"summary": "Against measurements on dense films and bulk glasses of oxides and oxynitrides, this method's mean error, and its root-mean-square error in a change, were: density 1% low and 5% (45 cases); Young's modulus 18% low and 21% (29 cases); index 1% high and 3% (34 cases); dielectric constant κ 3% low and 37% (76 cases); Tauc gap 13% low and 23% (31 cases, and 1 with no value). Over amorphous materials of all sorts, they were 1% high and 2% for 50 bond lengths, and 1% high and 13% for 53 coordination numbers. No formation energy or thermal conductivity was compared.", "properties": {"density": {"bar": "met", "least_change_taken_as_resolved": "12%"}, "Young's modulus": {"bar": "missed, with an error in a change of 21% (23% among films), against a bar of 11% and 64% for predicting no change", "least_change_taken_as_resolved": "26%"}, "refractive index": {"bar": "missed, with an error in a change of 4.1% among films, against a bar of 3.5% and 19% for predicting no change", "least_change_taken_as_resolved": "7%"}, "dielectric constant κ": {"bar": "missed, with an error in a change of 37% (45% among films), against a bar of 15% and 90% for predicting no change", "least_change_taken_as_resolved": "57%"}, "Tauc gap": {"bar": "missed, with an error in a change of 23%, against a bar of 9% and 39% for predicting no change", "least_change_taken_as_resolved": "26%"}, "mean bond length": {"bar": "missed, with an error in a change of 2.7% among films, against a bar of 2% and 22% for predicting no change", "least_change_taken_as_resolved": "4%"}, "mean coordination number": {"bar": "missed, with an error in a change of 13% (15% among films), against a bar of 10% and 69% for predicting no change", "least_change_taken_as_resolved": "17%"}}}, "density_g_per_cm3": {"mean": 2.401, "standard_error": 0.048, "cells": 6}, "youngs_modulus_gpa": {"mean": 74.855, "standard_error": 4.624, "cells": 6}, "refractive_index": {"mean": 1.522, "standard_error": 0.015, "cells": 4}, "static_dielectric_constant": {"mean": 4.894, "standard_error": 0.236, "cells": 4}, "tauc_gap_ev": {"mean": 6.93, "standard_error": 0.04, "cells": 4}, "mean_coordination": {"mean": 3.895, "standard_error": 0.024, "cells": 6}, "mean_bond_length_angstrom": {"mean": 1.641, "standard_error": 0.007, "cells": 6}, "formation_energy_ev_per_atom": {"mean": -2.93, "standard_error": 0.01, "cells": 6}, "reuss_lower_bound_on_youngs_modulus_gpa": 65.969, "neighbours": {"Al": {"O": {"number": 4.236, "median_distance_angstrom": 1.782}}, "B": {"O": {"number": 3.0, "median_distance_angstrom": 1.366}}, "O": {"Al": {"number": 0.801, "median_distance_angstrom": 1.782}, "B": {"number": 0.331, "median_distance_angstrom": 1.366}, "Si": {"number": 1.108, "median_distance_angstrom": 1.621}}, "Si": {"O": {"number": 4.019, "median_distance_angstrom": 1.621}}}, "spectrum": {"note": "Near and below the gap it includes the defect states that so fast a quench leaves.", "photon_energy_ev": [5.9, 6.4, 6.9, 7.4, 7.9, 8.4, 8.9, 9.4, 9.9], "epsilon_2": [0.0, 0.005, 0.02, 0.073, 0.176, 0.337, 0.555, 0.834, 1.16]}, "notes_on_the_results": {"remarks": ["HSE06's highest filled and lowest empty levels at Γ, which may be a defect's, lie 6.47, 6.44, 5.79, 6.01 eV apart in the cells. It puts the six levels on each side of the gap 1.15 eV further apart, on average, than r²SCAN does.", "Tauc's line is fitted to the cells' mean r²SCAN spectrum of independent electrons, raised by that much, where α is 30,000 to 200,000 cm⁻¹. α first reaches 10,000 cm⁻¹ at 7.20 eV and 100,000 cm⁻¹ at 8.65 eV.", "The cells' own indices are 1.538, 1.500, 1.557, 1.494, and those cells' mean density is 2.400 g/cm³."]}, "run_times": ["melt and quench on the learned potential PET-MAD-S 1.6 (with VASP's single points, to correct its pressure), 6 runs (96 to 104 atoms): 3,022 to 6,952 s each on 4 vCPUs (AMD EPYC, Intel Xeon).", "r²SCAN+rVV10 relaxation in VASP, 6 runs (96 to 104 atoms): 202 to 1,063 s each on 16 vCPUs (AMD EPYC, Intel Xeon).", "r²SCAN response to a field in VASP, 4 runs (96 to 104 atoms): 623 to 1,383 s each on 16 vCPUs (AMD EPYC, Intel Xeon).", "r²SCAN+rVV10 force constants in VASP, 4 runs (96 to 104 atoms): 396 to 669 s each on 16 vCPUs (AMD EPYC, Intel Xeon).", "r²SCAN+rVV10 elastic constants in VASP, 6 runs (96 to 104 atoms): 616 to 1,638 s each on 16 vCPUs (AMD EPYC, Intel Xeon).", "HSE06 levels in VASP, 4 runs (96 to 104 atoms): 116 to 195 s each on 16 vCPUs (AMD EPYC, Intel Xeon).", "r²SCAN optical spectrum in VASP, 4 runs (96 to 104 atoms): 351 to 752 s each on 16 vCPUs (AMD EPYC, Intel Xeon).", "r²SCAN response to a field in VASP (again, by damped steps, as the Born charges had missed their sum rule), 3 runs (96 to 104 atoms): 858 to 1,808 s each on 16 vCPUs (AMD EPYC, Intel Xeon)."]}